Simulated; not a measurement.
{"formula": "TlVAsO6", "space_group": "C2", "property": "altermagnetism and spin splitting", "method": {"name": "r²SCAN", "program": "dft", "known_error": "Its classing of a given order agreed with a second analysis for all 137 antiferromagnets in our tests, so it is as sure as the calculated order and structure."}, "notes": ["These values belong to the calculated collinear order, which may well not be the real one, and another order would have others.", "The values leave out spin–orbit coupling.", "The remaining notes are on the crystal's structure and ground state.", "The ground state's band edges weren't searched for again with spin–orbit coupling, so its gap with that may be too wide. The ground state's two gaps alone don't show whether spin–orbit coupling has inverted the bands.", "Without a U, r²SCAN can turn an insulating oxide or halide with moments into a metal.", "r²SCAN can give a metal moments that are too large, or that the real one lacks, and can choose the wrong order."], "caution": "The crystal's structure or ground state is in some doubt; see the notes after the results.", "values": {"is_altermagnet": false, "largest_spin_moment_within_a_sphere_μB": 0.74}, "structure": {"cell": {"a": 4.922, "b": 8.757, "c": 4.721, "beta": 91.16}, "sites": [["Tl", "2a", 0, 0, 0], ["V", "2b", 0, 0.3374, 0.5], ["As", "2b", 0, 0.6623, 0.5], ["O", "4c", 0.1276, 0.5022, 0.285], ["O", "4c", 0.1803, 0.8064, 0.2864], ["O", "4c", 0.1971, 0.1793, 0.2799]], "relaxed_in": "r²SCAN", "starting_structure": "a calculated one from the Alexandria database"}, "ground_state": {"method": "r²SCAN", "program": "dft", "energy_above_hull_meV_per_atom": 83, "magnetic_order": "antiferromagnetic", "kind_of_order_is_decided_in_this_method": false}, "notes_on_the_results": {"notes": ["In the calculated order, spins are opposed in half of the V–V pairs at 4.72 Å and in none at 4.92 Å. The real crystal's pattern can be another.", "It isn't an altermagnet, since a translation takes one spin's atoms to the other's, which makes the two spins' bands the same at every k-point. None of the orders that were searched is one.", "The remaining notes are on the crystal's structure and ground state.", "The magnetic order is undecided, since the lowest states are too close to rank with confidence."]}}